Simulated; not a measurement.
{"material": "amorphous SiO₂/largely crystalline HfO₂ with an oxide layer of 75% La and 25% Li", "family": "dipole layers between amorphous silica and largely crystalline hafnia", "design": {"dopant": "La", "codopant": "Li", "share": 25}, "added_cations_1e14_per_cm2": {"La": 5.44, "Li": 1.81}, "method": "Learned potentials made this structure. NEP89 quenched the two films, and PET-MAD relaxed them, and then, with every mass set to 25 u, melted the middle of the stack at 5000 K, held it at 3200 K for 4.5 ps, cooled it to 1400 K in 9 ps and then to 100 K, and relaxed it. r²SCAN at 500 eV (PAW, Γ point, dipole correction) then relaxed it for up to 12 steps, towards 0.12 eV/Å. Atoms tagged 0 stayed where the potentials put them, and those tagged 2 moved as one body. The undoped stacks' and crystalline oxides' values were calculated beforehand in the DFT code, with the same PAW files. A threshold shift is the vacuum step of a blank, which is the same stack with a layer of HfO₂, less this stack's.", "check_against_measurements": "This method missed its check: for six elements, differences between mean shifts were 0.32 V off, where 0.25 was allowed and predicting no change gives 0.44. That supports a large change's direction, and not its size. The other quantities are unchecked. No measured shift was compared for Li.", "limits": "There is no silicon channel, gate metal or fixed charge, and the layer was put at the interface by hand. The potentials have no explicit long-range electrostatics. PET-MAD's energies favour large dipoles more than r²SCAN's do, so it probably exaggerates differences between layers. The slab's free faces can set its gap. The melt's height is fixed by an assumed volume for each oxide, which the added thickness mostly repeats.", "note": "This is one small glass. Its step scatters from glass to glass by 0.6 to 1.2 V, depending on the layer, so only the mean of many is a prediction. A state's shares are as the DFT code divides it among the atoms, and another division would give other shares.", "zero_of_the_shifts": "The blank only adds HfO₂ to HfO₂, which should shift nothing, yet its vacuum step lies 0.26 ± 0.05 V from that of the stack with no layer, for an unknown cause. So the zero of these shifts is unsure by about that much, and those from the blank were mostly more negative than the measured ones.", "threshold_shift_of_all_cells_V": {"mean": -0.738, "standard_error": 0.068, "cells": 127, "mean_from_the_stack_with_no_layer": -0.471}, "r2SCAN": {"vacuum_step_hafnia_less_silica_eV": -1.349, "slab_gap_eV": 4.064, "highest_filled_state_shares": {"Si": 0.0, "O": 0.95, "Hf": 0.03, "Li": 0.0, "La": 0.02}, "lowest_empty_state_shares": {"Si": 0.0, "O": 0.39, "Hf": 0.6, "Li": 0.0, "La": 0.0}, "threshold_shift_V": 0.387, "largest_force_left_eV_per_angstrom": 0.086, "dopants": {"La": {"effective_coordination_number": 5.07, "oxygen_bond_angstrom": 2.421, "share_of_its_oxygens_on_Si": 0.46, "share_of_its_oxygens_on_Hf": 0.58}, "Li": {"effective_coordination_number": 3.01, "oxygen_bond_angstrom": 1.981, "share_of_its_oxygens_on_Si": 0.5, "share_of_its_oxygens_on_Hf": 0.5}}, "Si_O_Si_bridges": 40, "oxygens_on_one_Si": 16, "O_O_bonds": 0}, "structure_from_the_learned_potentials": {"cell_angstrom": [10.5, 10.5, 29.0], "elements": "Si O Si O O Si Si O Si O O O O Si O Si O O O O Si O Si O O Si Si Si O O O O Si O O Si O O O Si O O O Si O Si O O O O O O O Si Si O O O O O O O Si Si Si O Si O O Si O O Hf Hf Hf Hf Hf O O O Hf Hf O Hf Hf O O O O O O Hf O O O O O O Hf Hf O Hf O O O O O O Hf O O O Hf O Hf O Hf Hf O O O O O Hf O Hf O O O O O Hf Hf O Hf Hf O O O O O O O O O Li O La O La O O O O La La O La Li O La O", "tags": "111100101001000000000101111000010101001010100010101100110001111111110011222122222111221121121212111112121112121222121121221212121221122121112122111111111111111111", "positions_angstrom": [[7.496, 4.889, 9.022], [2.769, 1.738, 11.958], [9.379, 9.775, 11.014], [8.81, 8.361, 11.662], [0.617, 8.298, 5.767], [5.634, 7.336, 8.447], [2.367, 5.053, 14.5], [6.863, 6.361, 8.897], [9.372, 6.788, 11.724], [8.092, 10.269, 7.843], [0.619, 5.64, 5.903], [4.959, 7.887, 9.809], [3.835, 1.949, 5.277], [0.667, 4.243, 6.733], [4.625, 6.351, 7.621], [8.202, 0.136, 6.249], [4.425, 3.103, 7.518], [7.179, 9.641, 5.437], [0.771, 4.534, 8.331], [8.822, 2.155, 8.477], [4.677, 1.736, 8.356], [3.513, 4.544, 13.466], [8.435, 2.931, 7.11], [2.456, 8.602, 9.653], [9.571, 0.353, 15.972], [2.676, 8.123, 13.395], [4.108, 1.169, 11.242], [1.352, 7.004, 6.363], [7.817, 1.752, 6.126], [5.42, 7.312, 5.275], [9.778, 3.491, 6.41], [1.346, 8.918, 13.082], [3.579, 0.453, 5.92], [7.874, 2.188, 17.485], [2.006, 3.444, 6.3], [3.732, 8.554, 10.638], [9.753, 10.49, 5.768], [1.272, 7.04, 7.996], [1.916, 1.229, 15.019], [5.799, 8.831, 5.841], [4.087, 10.059, 11.053], [2.869, 7.014, 5.814], [8.002, 5.926, 11.62], [7.788, 0.97, 8.892], [6.238, 1.427, 8.68], [0.658, 9.84, 6.265], [6.805, 4.046, 10.218], [2.009, 0.063, 5.71], [9.046, 4.854, 9.351], [0.725, 9.852, 7.874], [8.223, 0.258, 10.311], [5.783, 4.783, 12.412], [3.978, 0.544, 7.498], [3.627, 3.347, 6.122], [7.209, 4.51, 11.725], [9.834, 6.673, 13.271], [5.976, 8.555, 7.434], [4.214, 4.76, 5.524], [7.401, 4.099, 7.633], [3.475, 7.725, 12.022], [0.652, 3.665, 10.819], [3.869, 1.886, 9.747], [9.102, 1.85, 16.476], [0.076, 4.785, 9.833], [5.107, 4.3, 13.78], [3.651, 8.758, 14.557], [1.054, 8.569, 8.883], [8.091, 3.522, 12.638], [4.566, 9.791, 5.359], [4.319, 6.324, 6.019], [5.551, 1.544, 11.778], [0.035, 6.27, 10.674], [6.851, 4.401, 22.193], [9.438, 2.648, 23.292], [4.188, 9.65, 23.284], [1.125, 0.406, 16.674], [9.44, 9.647, 23.289], [8.291, 0.901, 23.717], [5.442, 6.149, 21.708], [2.72, 6.15, 21.904], [1.604, 4.401, 22.195], [2.481, 6.255, 19.428], [10.493, 2.214, 17.324], [0.466, 2.531, 19.351], [9.437, 6.146, 23.291], [5.482, 4.403, 23.668], [6.686, 7.937, 20.081], [9.472, 3.879, 19.467], [0.232, 7.903, 23.658], [5.511, 9.836, 17.379], [0.91, 8.962, 15.821], [1.604, 7.901, 22.188], [4.472, 7.208, 16.497], [8.29, 4.401, 23.719], [4.096, 7.587, 19.488], [0.231, 4.396, 23.665], [4.143, 5.12, 18.847], [9.407, 1.238, 19.753], [5.59, 8.855, 15.71], [2.502, 9.744, 19.35], [2.816, 9.544, 17.35], [6.853, 7.896, 22.189], [1.765, 4.257, 19.969], [2.717, 2.653, 21.908], [6.74, 1.014, 20.047], [9.333, 6.419, 16.355], [6.628, 6.16, 17.823], [0.193, 2.643, 21.709], [7.89, 2.66, 19.42], [7.972, 6.147, 21.898], [1.785, 6.616, 17.689], [5.438, 2.659, 21.708], [6.854, 0.901, 22.19], [2.717, 9.651, 21.896], [9.548, 9.519, 19.652], [5.48, 0.902, 23.656], [8.197, 7.444, 17.54], [6.001, 9.768, 19.319], [8.291, 7.893, 23.717], [6.686, 4.334, 20.052], [7.967, 2.652, 21.903], [3.041, 7.904, 23.715], [2.442, 1.666, 17.829], [4.188, 2.652, 23.294], [1.724, 1.021, 20.17], [1.602, 0.9, 22.19], [10.447, 9.07, 9.993], [3.041, 0.899, 23.715], [9.398, 7.537, 19.201], [0.19, 9.652, 21.704], [5.482, 7.901, 23.661], [2.507, 7.821, 16.322], [4.873, 5.125, 16.766], [3.04, 4.404, 23.725], [4.189, 6.151, 23.294], [5.682, 6.235, 19.627], [5.44, 9.646, 21.701], [7.457, 8.272, 15.772], [7.959, 9.506, 18.456], [4.998, 3.158, 17.32], [0.197, 6.146, 21.711], [5.834, 0.083, 14.732], [0.231, 0.896, 23.663], [7.964, 9.648, 21.907], [9.761, 0.182, 12.328], [2.274, 2.903, 10.323], [1.638, 8.009, 20.127], [7.118, 1.423, 13.309], [4.22, 0.226, 19.566], [4.22, 1.504, 15.887], [2.231, 6.723, 14.334], [0.547, 9.942, 18.501], [3.062, 4.808, 15.949], [0.969, 4.291, 14.256], [9.107, 4.953, 14.697], [9.833, 8.876, 14.263], [5.341, 2.767, 14.235], [3.946, 2.593, 19.434], [9.582, 5.831, 20.1], [5.807, 5.161, 14.988], [0.88, 2.095, 13.08], [8.892, 2.643, 15.078]]}, "structure_after_r2SCAN": {"cell_angstrom": [10.5, 10.5, 29.0], "elements": "Si O Si O O Si Si O Si O O O O Si O Si O O O O Si O Si O O Si Si Si O O O O Si O O Si O O O Si O O O Si O Si O O O O O O O Si Si O O O O O O O Si Si Si O Si O O Si O O Hf Hf Hf Hf Hf O O O Hf Hf O Hf Hf O O O O O O Hf O O O O O O Hf Hf O Hf O O O O O O Hf O O O Hf O Hf O Hf Hf O O O O O Hf O Hf O O O O O Hf Hf O Hf Hf O O O O O O O O O Li O La O La O O O O La La O La Li O La O", "tags": "111100101001000000000101111000010101001010100010101100110001111111110011222122222111221121121212111112121112121222121121221212121221122121112122111111111111111111", "positions_angstrom": [[7.481, 4.879, 9.021], [2.82, 1.741, 11.969], [9.364, 9.747, 10.998], [8.768, 8.335, 11.617], [0.617, 8.298, 5.767], [5.634, 7.336, 8.447], [2.285, 4.987, 14.429], [6.863, 6.361, 8.897], [9.27, 6.744, 11.672], [8.092, 10.269, 7.843], [0.619, 5.64, 5.903], [4.967, 7.9, 9.801], [3.835, 1.949, 5.277], [0.667, 4.243, 6.733], [4.625, 6.351, 7.621], [8.202, 0.136, 6.249], [4.425, 3.103, 7.518], [7.179, 9.641, 5.437], [0.771, 4.534, 8.331], [8.822, 2.155, 8.477], [4.677, 1.736, 8.356], [3.4, 4.456, 13.378], [8.435, 2.931, 7.11], [2.467, 8.622, 9.613], [9.488, 0.24, 15.875], [2.597, 8.045, 13.304], [4.121, 1.146, 11.214], [1.352, 7.004, 6.363], [7.817, 1.752, 6.126], [5.42, 7.312, 5.275], [9.778, 3.491, 6.41], [1.249, 8.798, 12.974], [3.579, 0.453, 5.92], [7.798, 2.084, 17.376], [2.006, 3.444, 6.3], [3.722, 8.539, 10.617], [9.753, 10.49, 5.768], [1.272, 7.04, 7.996], [1.875, 1.151, 14.928], [5.799, 8.831, 5.841], [4.065, 10.034, 11.076], [2.869, 7.014, 5.814], [7.866, 5.948, 11.507], [7.788, 0.97, 8.892], [6.238, 1.427, 8.68], [0.658, 9.84, 6.265], [6.739, 4.02, 10.17], [2.009, 0.063, 5.71], [9.027, 4.773, 9.364], [0.725, 9.852, 7.874], [8.219, 0.242, 10.301], [5.64, 4.767, 12.312], [3.978, 0.544, 7.498], [3.627, 3.347, 6.122], [7.09, 4.527, 11.674], [9.68, 6.577, 13.225], [5.976, 8.555, 7.434], [4.214, 4.76, 5.524], [7.401, 4.099, 7.633], [3.431, 7.652, 11.953], [0.672, 3.655, 10.818], [3.847, 1.868, 9.732], [9.015, 1.733, 16.362], [0.062, 4.758, 9.828], [5.0, 4.226, 13.68], [3.574, 8.698, 14.454], [1.054, 8.567, 8.874], [7.973, 3.577, 12.623], [4.566, 9.791, 5.359], [4.319, 6.324, 6.019], [5.591, 1.519, 11.668], [-0.034, 6.245, 10.654], [6.801, 4.341, 22.064], [9.389, 2.587, 23.163], [4.138, 9.59, 23.155], [1.05, 0.332, 16.562], [9.391, 9.587, 23.16], [8.242, 0.841, 23.588], [5.392, 6.088, 21.58], [2.671, 6.09, 21.775], [1.555, 4.34, 22.066], [2.434, 6.202, 19.307], [10.405, 2.127, 17.179], [0.446, 2.454, 19.186], [9.388, 6.086, 23.162], [5.432, 4.343, 23.539], [6.643, 7.878, 19.947], [9.446, 3.804, 19.296], [0.182, 7.842, 23.529], [5.482, 9.735, 17.237], [0.855, 8.892, 15.73], [1.555, 7.841, 22.059], [4.422, 7.145, 16.379], [8.241, 4.34, 23.59], [4.049, 7.546, 19.359], [0.182, 4.336, 23.536], [4.1, 5.076, 18.74], [9.376, 1.182, 19.633], [5.555, 8.768, 15.561], [2.472, 9.69, 19.222], [2.776, 9.522, 17.218], [6.804, 7.835, 22.06], [1.729, 4.196, 19.846], [2.668, 2.592, 21.779], [6.7, 0.949, 19.923], [9.313, 6.399, 16.295], [6.587, 6.091, 17.699], [0.144, 2.582, 21.58], [7.861, 2.594, 19.305], [7.922, 6.086, 21.769], [1.745, 6.563, 17.575], [5.389, 2.598, 21.579], [6.805, 0.84, 22.061], [2.668, 9.591, 21.767], [9.507, 9.468, 19.55], [5.431, 0.842, 23.528], [8.141, 7.4, 17.444], [5.965, 9.708, 19.176], [8.242, 7.833, 23.588], [6.652, 4.279, 19.926], [7.917, 2.592, 21.774], [2.992, 7.844, 23.586], [2.321, 1.63, 17.744], [4.139, 2.592, 23.165], [1.691, 0.956, 20.054], [1.552, 0.84, 22.061], [10.452, 9.063, 9.994], [2.991, 0.839, 23.586], [9.339, 7.488, 19.112], [0.14, 9.591, 21.575], [5.432, 7.841, 23.532], [2.469, 7.78, 16.222], [4.802, 5.064, 16.663], [2.991, 4.344, 23.596], [4.14, 6.091, 23.165], [5.643, 6.177, 19.502], [5.391, 9.586, 21.572], [7.419, 8.191, 15.644], [7.93, 9.466, 18.335], [4.918, 3.093, 17.205], [0.147, 6.086, 21.582], [5.795, 0.0, 14.604], [0.182, 0.835, 23.534], [7.914, 9.588, 21.778], [9.707, 0.144, 12.332], [2.397, 3.03, 10.423], [1.594, 7.952, 20.005], [7.108, 1.381, 13.241], [4.189, 0.173, 19.395], [4.167, 1.399, 15.783], [2.162, 6.65, 14.253], [0.503, 9.879, 18.395], [2.984, 4.743, 15.871], [0.88, 4.229, 14.21], [9.05, 4.863, 14.681], [9.746, 8.778, 14.212], [5.255, 2.696, 14.124], [3.892, 2.552, 19.317], [9.539, 5.745, 19.946], [5.701, 5.089, 14.883], [0.87, 2.036, 13.006], [8.809, 2.525, 14.962]]}, "run_times": ["melt and quench of 2 cells with the learned potential PET-MAD, 64 runs (162 atoms): 2,010 to 5,324 s each on 4 vCPUs (AMD EPYC, Intel Xeon).", "r²SCAN relaxation, 127 runs (162 atoms): 122 to 1,111 s each on 16 vCPUs (AMD EPYC, Intel Xeon).", "HSE06 single point, 4 runs (162 atoms): 418 to 564 s each on 16 vCPUs (AMD EPYC)."]}